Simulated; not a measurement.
{"formula": "Mg2Rh5GeSi2", "space_group": "P4/mbm", "property": "relaxed structure and formation energy", "method": {"name": "r²SCAN", "program": "dft", "known_error": "On alloys and other crystals with few anions or none in our tests, it missed measured formation enthalpies by 0.05 eV per atom and volumes by 1.5% on average. Its competing phases and elements may have used any of our builds. Put on one zero, their energies agreed within 0.13 meV per atom in nine of ten, but about one magnetic run in fifty ended in another state."}, "notes": ["A learned potential took the relaxation's first steps, and DFT finished it. No distortion of lower symmetry was looked for, except any that an order of spins or orbitals brings, so the crystal may be unstable against one.", "The hull is built from a list of measured and predicted phases of these elements, in the same method. Most of those were relaxed by a learned potential and then loosely by DFT, which in a few left the potential's cell as it was.", "In our tests the cohesive energies of 22 transition metals missed by 0.4 eV per atom on average, and a compound carries its elements' errors in proportion.", "The states at the Fermi level are averaged over about 0.1 eV.", "A label such as Rh1 counts that element's sites, in the structure's order.", "Our list of phases has no other structure of this formula, so none was compared."], "values": {"formation_energy_eV_per_atom": -0.739, "energy_above_hull_meV_per_atom": 20, "cohesive_energy_eV_per_atom": 5.12, "band_gap_eV": 0.0, "states_at_fermi_level_per_eV_per_atom": 0.25, "unenhanced_sommerfeld_coefficient_mJ_per_K2_per_mol_of_atoms": 0.59, "density_g_per_cm3": 7.89, "volume_Å3_per_atom": 14.56, "magnetic_order": "none", "dimensions_of_bonding": 3, "is_polar": false, "nearest_neighbours_Å": {"Rh–Si": 2.34, "Rh–Ge": 2.62, "Mg–Si": 2.66}, "neighbours": {"Mg": "3 Si (1 at 2.66 and 2 at 2.85 Å), 10 Rh (2 at 2.80, 4 at 2.93 and 4 at 3.07 Å) and 2 Mg at 3.30 Å", "Rh1": "4 Si at 2.38 Å, 4 Mg at 2.80 Å and 4 Rh at 2.88 Å", "Rh2": "2 Si at 2.34 Å (90° apart), 2 Ge at 2.62 Å, 4 Rh (2 at 2.87, 1 at 2.88 and 1 at 2.96 Å) and 4 Mg (2 at 2.93 and 2 at 3.07 Å)", "Ge": "8 Rh at 2.62 Å [cube]", "Si": "6 Rh (4 at 2.34 and 2 at 2.38 Å) and 3 Mg (1 at 2.66 and 2 at 2.85 Å)"}, "shortest_distances_of_other_pairs_Å": {"Ge–Ge": 3.3, "Si–Si": 3.3, "Mg–Ge": 3.49, "Ge–Si": 3.69}, "lowest_mixture_of_other_formulas": [{"formula": "MgRh4Si2", "space_group": "Pnma", "share_of_atoms": 0.7, "formation_energy_eV_per_atom": -0.825, "structure_is_by_analogy": true}, {"formula": "MgRhGe", "space_group": "Pnma", "share_of_atoms": 0.3, "formation_energy_eV_per_atom": -0.605, "structure_is_from": "Alexandria"}], "energy_above_that_mixture_meV_per_atom": 20}, "structure": {"cell": {"a": 9.402, "c": 3.295}, "sites": [["Mg", "4g", 0.1705, 0.6705, 0], ["Rh", "2c", 0, 0.5, 0.5], ["Rh", "8j", 0.0741, 0.2029, 0.5], ["Ge", "2a", 0, 0, 0], ["Si", "4g", 0.3707, 0.8707, 0]], "relaxed_in": "r²SCAN", "before_relaxation": {"source": "a calculated one from the Alexandria database", "space_group": "P4/mbm", "cell": {"a": 9.468, "c": 3.329}, "sites": [["Mg", "4g", 0.1706, 0.6706, 0], ["Rh", "2c", 0, 0.5, 0.5], ["Rh", "8j", 0.0749, 0.2024, 0.5], ["Ge", "2a", 0, 0, 0], ["Si", "4g", 0.371, 0.871, 0]]}}, "notes_on_the_results": {"notes": ["The formation energy is relative to hcp Mg, fcc Rh, diamond Ge and diamond Si.", "No lower state came from starting with parallel spins.", "Its electrons could fill whole bands, but these overlap the next by at least 1.42 eV."]}, "run_times": {"relaxation_and_ground_state": ["The learned potential PET-MAD, first guess at the structure, which DFT may not use (20 atoms): 12 s on 4 vCPUs (Intel Xeon).", "r²SCAN single point, 4 runs (20 atoms): from 18 s (108 k-points, light settings) to 37 s (108 k-points, spin-polarised, light settings) on 4 vCPUs (Intel Xeon), summing to 1.8 min.", "r²SCAN single point (20 atoms, 324 k-points): 7 s on 16 vCPUs (AMD EPYC).", "r²SCAN relaxation, 2 runs (20 atoms, 5 steps): 14 s (126 k-points) and 24 s (324 k-points) on 16 vCPUs.", "r²SCAN single point with band energies (20 atoms, 144 k-points, bands at 108 k-points): 36 s on 16 vCPUs (Intel Xeon).", "Together these used 30 vCPU-minutes."]}}